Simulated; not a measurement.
{"formula": "MgCoGe", "space_group": "P4/nmm", "property": "magnetic moments under pressure", "method": {"name": "r²SCAN, from cells of slightly less and more volume with the shape and atoms relaxed, at 0 K", "program": "dft", "known_error": "In our tests of r²SCAN on three strongly magnetic metals, the net moment's fall with pressure was within 12% of the measured one in two of them, but three times too small in YFe₂, and in 29 crystals whose d ln m/d ln V was 1 or more, another meta-GGA found no magnetic order in half, and typically differed by a factor of two in the rest."}, "caution": "The crystal's structure or ground state is in some doubt; see the notes after the results.", "values": {"log_moment_slope_with_log_volume": null, "hydrostatic_bulk_modulus_GPa": 89.3}, "structure": {"origin_choice": 2, "cell": {"a": 3.858, "c": 6.112}, "sites": [["Mg", "2c", 0.25, 0.25, 0.3182], ["Co", "2a", 0.75, 0.25, 0], ["Ge", "2c", 0.25, 0.25, 0.7757]], "relaxed_in": "r²SCAN", "starting_structure": "a calculated one from the Materials Project"}, "ground_state": {"method": "r²SCAN", "program": "dft", "energy_above_hull_meV_per_atom": 0, "magnetic_order": "antiferromagnetic", "kind_of_order_is_decided_in_this_method": false}, "notes_on_the_results": {"notes": ["With 2% less and more volume (steps of 0.02 in ln V), and the shape and atoms relaxed, in the same magnetic order, the pressure changes by +1.91 and −1.66 GPa, which is a bulk modulus of 89.3 GPa. Each 1% of volume changes a by 0.34% and c by 0.31%.", "The moments are lost when squeezed, so no slope is given. From the squeezed cell to the stretched one, the integral of the spin density's size is 0.000, 0.154 and 0.231 μB per atom.", "The remaining notes are on the crystal's structure and ground state.", "An estimate puts this formula's other structure higher. It rests on a stored DFT result in the DFT code's r²SCAN+rVV10, shifted by a fit to the scale of the DFT code's r²SCAN. Only the shift depends on a structure that a learned potential relaxed.", "The magnetic order is undecided, since the lowest states are too close to rank with confidence. DFT often gives a metal weak moments that the real one lacks, so this one's may not be real."]}, "run_times": {"this_property": ["r²SCAN relaxation in a fixed cell, 6 runs (6 atoms, 968 k-points, spin-polarised): from 13 s (1 step) to 30 s (4 steps) on 16 vCPUs (AMD EPYC), summing to 2.5 min."]}}